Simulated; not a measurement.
{"formula": "WC", "space_group": "P-6m2", "property": "the elastic constants, and the bulk, shear and Young's moduli", "method": {"name": "small strains, starting from the crystal as relaxed in r²SCAN+D4", "program": "our DFT code", "run_in": "r²SCAN+D4", "as_run": ["Our DFT code strained the relaxed crystal, in r²SCAN+D4."], "in_general": "The cell is strained slightly along each independent direction, its atoms are relaxed, and the elastic constants are read from the stresses, in the ground state's own method and magnetic order. The moduli are Hill's means for a dense polycrystal at 0 K. They say how a perfect crystal gives at first, and nothing of when it yields or breaks. Our DFT code, VASP or ABINIT gives the forces and stresses, and our own scripts fit the constants to them. Outside our DFT code they also relax the atoms, and they correct VASP's stress for its cutoff."}, "notes": ["Our DFT code strained the relaxed crystal, in r²SCAN+D4."], "values": {"bulk_modulus_in_GPa": 410, "shear_modulus_in_GPa": 301, "Young's_modulus_in_GPa": 725}, "structure": {"cell": {"a": 2.907, "c": 2.831}, "sites": [["W", "1a", 0, 0, 0], ["C", "1d", "1/3", "2/3", 0.5]], "relaxed_in": "r²SCAN+D4", "starting_structure": "a measured one from the Crystallography Open Database"}, "notes_on_the_results": {"notes": ["Elastic constants in GPa (atoms relaxed under strains of about 2%, x along a and y in the plane of a and b): C₁₁ = 747, C₁₂ = 246, C₁₃ = 177, C₃₃ = 1011, C₄₄ = 321.", "A polycrystal, by Hill's mean: bulk modulus 410 GPa, shear modulus 301 GPa, Young's modulus 725 GPa, Poisson's ratio 0.21.", "A scan of these strained cells with the program dftd4 found no sharp step in D4."]}, "run_times": {"this_calculation": ["Our DFT code, r²SCAN+D4 relaxation in a fixed cell for the elastic constants, 5 runs (2 atoms, 22,736 k-points): from 4 s (1 step) to 54 s (3 steps) on 16 vCPUs, summing to 2.0 min.", "dftd4, D4 dispersion coefficients under strain (2 atoms): 1 s on 4 vCPUs (AMD EPYC).", "Together these used 32 vCPU-minutes."]}}